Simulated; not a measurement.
{"formula": "Ca2MgPt4Sb3", "space_group": "P-4m2", "property": "electric field gradients and quadrupole couplings", "method": {"name": "r²SCAN", "program": "dft", "known_error": "In our tests on 74 crystals, 83 quadrupole couplings of various elements lay typically 10% from the measured ones, and within 25% four times in five, though small ones can be far off."}, "notes": ["Spin–orbit coupling is left out, which can move the gradients at and beside Pt and Sb. In our tests it moved some heavy elements' by next to nothing, and Bi's in Bi₂Se₃ by over half."], "caution": "Some of these results are doubtful; see the notes after them.", "structure": {"cell": {"a": 4.481, "c": 10.878}, "sites": [["Ca", "2g", 0, 0.5, 0.2615], ["Mg", "1a", 0, 0, 0], ["Pt", "1c", 0.5, 0.5, 0.5], ["Pt", "1d", 0, 0, 0.5], ["Pt", "2g", 0, 0.5, 0.8679], ["Sb", "1b", 0.5, 0.5, 0], ["Sb", "2g", 0, 0.5, 0.632]], "relaxed_in": "r²SCAN", "starting_structure": "a calculated one from the Alexandria database"}, "values": {"sites": null}, "ground_state": {"method": "r²SCAN", "program": "dft", "energy_above_hull_meV_per_atom": 76, "magnetic_order": "none"}, "notes_on_the_results": {"notes": ["The gradients are for atoms at rest. Vzz is the tensor's principal value of largest size, in 10²¹ V/m², and η its asymmetry. A site's number counts its element's sites in the structure's order. None is given as a value, since a gradient at Pt didn't settle.", "The gradient at Pt1 didn't settle, since its Vzz of about +0.31 changes by 0.36 on a coarser mesh of k-points.", "At Pt2, Vzz = +1.57 along c and η = 0.", "At Pt3, Vzz = +27.7 at right angles to c and η = 0.23.", "By Löwdin's projections, Pt2's d orbitals hold 9.17 electrons, and dxy + dx²−y² − (dxz + dyz)/2 − dz² is +0.02, with z along the axis of Vzz; Pt3's d orbitals hold 9.26 electrons, and dxy + dx²−y² − (dxz + dyz)/2 − dz² is −0.09, with z along the axis of Vzz. These counts move charge from anions to cations, so they compare only between sites with like neighbours, and to about 0.03 electron. A positive imbalance makes Vzz more positive, but uneven p orbitals, which aren't counted, often outweigh it.", "Vzz at other sites: Ca +0.51, Mg +0.42, Sb1 +2.98, Sb2 −2.11.", "At another element's site that isn't called unsure, a coarser mesh of k-points may change the gradient by up to a quarter, or by 0.04 × 10²¹ V/m² where it is small."]}, "run_times": {"this_property": ["r²SCAN single point with electric field gradients (10 atoms, 1,800 k-points, 800 eV cutoff): 2.4 min on 16 vCPUs (Intel Xeon).", "r²SCAN single point with electric field gradients (10 atoms, 784 k-points, 800 eV cutoff): 4.0 min on 4 vCPUs (Intel Xeon).", "r²SCAN single point (10 atoms, 384 k-points): 66 s on 4 vCPUs (Intel Xeon).", "Together these used 58 vCPU-minutes."]}}